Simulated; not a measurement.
{"formula": "Ga3SiCN3", "space_group": "Pm", "property": "band gap under pressure", "method": {"name": "r²SCAN, from cells of slightly less and more volume with the shape and atoms relaxed, at 0 K", "program": "dft", "known_error": "In our tests of r²SCAN on nine mostly stiff crystals without moments, the gap's dE/d ln V was on average 1.0 eV from the measured one and its dE/dP 7 meV per GPa, though a soft crystal's error per GPa can be many times that."}, "notes": ["The remaining notes are on the crystal's structure and ground state.", "The gap in r²SCAN is typically 20 to 30% too narrow, by our tests."], "structure": {"cell": {"a": 5.141, "b": 3.145, "c": 5.457, "beta": 90.33}, "sites": [["Ga", "1a", 0, 0, 0], ["Ga", "1a", 0.4956, 0, 0.6673], ["Ga", "1b", 0.4999, 0.5, 0.1746], ["Si", "1b", 0.9971, 0.5, 0.5007], ["C", "1a", 0.8829, 0, 0.6503], ["N", "1a", 0.3805, 0, 0.0061], ["N", "1b", 0.3446, 0.5, 0.5006], ["N", "1b", 0.8839, 0.5, 0.1908]], "relaxed_in": "r²SCAN", "starting_structure": "a calculated one from the Open Quantum Materials Database"}, "values": {"gap_slope_with_pressure_meV_per_GPa": 36.3, "gap_slope_with_log_volume_eV": -7.43, "least_direct_gap_slope_with_log_volume_eV": -7.43, "hydrostatic_bulk_modulus_GPa": 205}, "ground_state": {"method": "r²SCAN", "program": "dft", "energy_above_hull_meV_per_atom": 52, "band_gap_eV": 3.04, "magnetic_order": "none"}, "notes_on_the_results": {"notes": ["With 2% less and more volume (steps of 0.02 in ln V), and the shape and atoms relaxed, the pressure changes by +4.27 and −3.92 GPa, which is a bulk modulus of 205 GPa. Each 1% of volume changes a by 0.32%, b by 0.34% and c by 0.33%, and the angles too.", "The r²SCAN gap changes by +149 meV when squeezed and by −149 meV when stretched, so dE/d ln V is −7.43 eV and dE/dP is 36.3 meV per GPa.", "The gap stays direct, so the least direct gap has nearly the same slope."]}, "run_times": {"this_property": ["r²SCAN relaxation in a fixed cell, 7 runs (8 atoms, 450 k-points): from 11 s (3 steps) to 17 s (5 steps) on 16 vCPUs (AMD EPYC), summing to 93 s.", "r²SCAN single point with band energies, 3 runs (8 atoms): from 9 s (90 k-points, bands at 64 k-points) to 11 s (90 k-points, bands at 94 k-points) on 4 vCPUs (AMD EPYC), summing to 31 s.", "Together these used 27 vCPU-minutes."]}}